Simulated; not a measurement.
{"formula": "Au2Al", "space_group": "Pnma", "property": "optical response and colour of a metal", "method": {"name": "r²SCAN", "program": "dft", "known_error": "In our tests on 21 metals, its reflectance near 633 nm missed the measured one by 4 percentage points in the median, but by 19 to 28 in copper, TiN and AuAl₂, and in an earlier test by 38 in VN."}, "notes": ["The spectrum is that of independent particles, without local fields or spin–orbit coupling. The free electrons' damping isn't calculated, but taken as 0.1 eV. The transitions between bands are smeared by 0.1 eV, and their lifetimes, which would smooth peaks and dips, are left out.", "A reflectance is a flat surface's at normal incidence, and the colour is that of its mirror reflection in daylight. They and ε are means over polarisations. The film is free-standing and has that mean ε, and the sunlight is AM1.5G. The sphere is far smaller than the wavelength, and a value for a range is a mean over photon energy.", "r²SCAN puts the filled d bands of Au too high, so any transitions from them begin too low, in a true metal by some tenths of an eV.", "The lowest plasmon is taken as the first energy at which ε₁ rises through zero with an ε₂ under 2, or under 5 if that zero is sharp."], "structure": {"cell": {"a": 6.791, "b": 3.256, "c": 8.944}, "sites": [["Au", "4c", 0.085, 0.25, 0.1154], ["Au", "4c", 0.149, 0.25, 0.4235], ["Al", "4c", 0.1335, 0.25, 0.7225]], "relaxed_in": "r²SCAN", "starting_structure": "a calculated one from the Materials Project"}, "values": {"unscreened_plasma_energy_of_free_electrons_eV": 6.04, "least_unscreened_plasma_energy_over_polarisations_eV": 4.92, "polarisation_of_plasmon_and_onset": "along b", "lowest_plasmon_eV": null, "interband_onset_eV": null, "reflectance_percent": {"450 nm": 65, "550 nm": 66, "633 nm": 67, "650 nm": 67}, "permittivity_at_633_nm": {"ε1": -10, "ε2": 26}, "interband_ε2": {"0.5 eV": 53, "0.75 eV": 30, "1 eV": 30, "1.25 eV": 36, "1.5 eV": 38, "2 eV": 25, "3 eV": 13, "5 eV": 4.4}, "plasmonic_quality_−ε1/ε2_at_633_nm": 0.39, "colour_CIELAB": {"L*": 85, "a*": 1, "b*": 0, "C*": 1}, "sunlight_absorbed_by_an_opaque_piece_percent": 31, "daylight_through_a_10_nm_film_percent": 17, "width_of_hyperbolic_range_eV": 0.0, "absorption_of_a_small_sphere_in_water_um2_per_um3": {"400 to 700 nm": 13, "700 to 1350 nm": 3.6}, "mean_interband_ε2_from_800_to_2500_nm": 35}, "ground_state": {"method": "r²SCAN", "program": "dft", "energy_above_hull_meV_per_atom": 0, "magnetic_order": "none"}, "notes_on_the_results": {"notes": ["The free electrons' plasma energy is 6.04 eV (6.2 along a, 6.8 along b and 4.9 along c). The plasmon is given for light polarised along b, where the crystal conducts best. That polarisation's ε₁ first rises through zero at 5.87 eV, but with an ε₂ of 4.0 that is too damped to count as a plasmon. With such a loss a zero counts only if its width is under a fifth of its energy, and this one's is 5.62 eV. That polarisation has no plasmon up to 20 eV.", "Up to 8 eV, the mean ε₂ of the transitions between bands has a local peak of 39 at 1.4 eV. For light polarised along b, the ε₂ of the transitions between bands is already over 1 at 0.3 eV, the lowest energy that is looked at, so no onset is given.", "At 633 nm, depending on the polarisation, it reflects 71% along a, 69% along b and 61% along c, a contrast of 10 points.", "The absorption of a small sphere of it in water has no strong, clear peak between 0.5 and 5 eV, but rises to 108 μm² per μm³ by 5 eV. The sphere's plasmon needs ε₁ near −3.5 and a small ε₂.", "From 0.96 eV to 1.74 eV, ε₁ is negative for one polarisation and positive for another, and that is the widest of several such stretches. But to count as hyperbolic it has to be larger in size than ε₂ in both, and no such range is 0.05 eV wide. Within that stretch it comes nearest at 1.36 eV, where ε is −8.9 + 59i along a, −13 + 27i along b and 8.5 + 33i along c."]}, "run_times": {"this_property": ["r²SCAN single point with independent-particle optics (12 atoms, 300 k-points, 60 empty bands): 37 min on 4 vCPUs (AMD EPYC)."]}}